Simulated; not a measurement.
{"formula": "Sc4BCl6", "space_group": "Pbam", "property": "lattice thermal conductivity", "of": {"temperature_K": 600}, "method": {"name": "the phonons' Boltzmann equation with three-phonon, four-phonon and isotope scattering but none by electrons, and wave-like tunnelling between branches, on forces from r²SCAN", "program": "The DFT code, phono3py 4.13 and FourPhonon 1.3, with our own scripts for the force constants", "known_error": "In our test on six metals, against the lattice's part in published calculations that have the electrons' scattering, three came within 15% and three were about 2 to 4 times too high, and four carbides and nitrides that we checked for their high values were 4 to 9 times too high."}, "notes": ["The conductivity is a mean over directions, for the perfect lattice as it is at 0 K, whether or not that survives to this temperature.", "The force constants were fitted to the forces in 64 randomly displaced supercells, without the long-range forces of Born charges, which need a gap.", "In r²SCAN the crystal has no gap, or one of under 0.1 eV. Heat that electrons carry, which is most of a good metal's, is left out, and so is their scattering of phonons. In our test, InAs, InSb and black phosphorus, whose calculated gaps are under 0.1 eV, came within 13% of their measured conductivities. Cu, TiC and θ-TaN came within 15% of the lattice's part in published calculations that have that scattering, but W was 4 times as high. Al was about 2 to 3.5 times as high as published even without it. TiN, HfN, TaC and NbC, which were checked for their high values, were 4 to 9 times as high as published lattice parts.", "The strongest bonds set the cubic forces' share, which says little of a loosely held atom.", "The carriers' medians are weighted by the heat that each mode carries, and that of the free path needn't be the product of the other two. These medians follow whichever modes still carry the heat, so more scattering can raise them.", "The carriers' speed along a direction is only its part that way, and the figures that name no direction are of the mean.", "Branches are counted from the lowest at each wavevector.", "The phonons' mesh has 325 wavevectors, and a listed mode's share of the heat is that of all its equivalent wavevectors together. The modes nearest Γ also stand for the longer waves that the mesh misses, so their shares, and those of the lowest frequencies, depend on the mesh.", "Tunnelling between branches is in the conductivity, and is left out of the shares of the heat and of the medians.", "An element's sites are numbered in the order in which the structure lists them.", "The heat capacity and the diffusivity too are the vibrations' alone.", "The supercells' electrons are smeared by 0.2 eV, which weakens any anomaly that comes from the Fermi surface.", "Wavevectors q are in the reciprocal axes of the conventional cell."], "caution": "Some of these results are doubtful; see the notes after them.", "values": {"conductivity_W_per_m_K": 2.3, "conductivity_by_axis_W_per_m_K": {"a": 1.1, "b": 1.1, "c": 4.6}, "isotopically_pure_conductivity_W_per_m_K": 2.3, "conductivity_in_100_nm_grains_W_per_m_K": 1.9, "conductivity_by_axis_within_one_100_nm_grain_W_per_m_K": {"a": 0.84, "b": 0.88, "c": 4.0}, "frequency_below_which_heat_is_carried_in_100_nm_grains_cm-1": {"50%": 79, "90%": 183}, "percent_of_heat_by_the_lowest_three_branches_in_100_nm_grains": 34, "lattice_thermal_diffusivity_mm2_per_s": 1.3, "isochoric_heat_capacity_MJ_per_m3_K": 1.68, "heat_carriers": {"median_free_path_nm": 11, "median_speed_km_per_s": 2.5, "median_lifetime_ps": 3.9, "percent_of_heat_capacity_that_carries_half_the_heat": 2.0}, "heat_carriers_along_the_best_direction": {"median_speed_km_per_s": 2.3, "median_lifetime_ps": 3.6, "percent_of_heat_capacity_that_carries_half_the_heat": 2.3}, "heat_carriers_along_the_worst_direction": {"median_speed_km_per_s": 1.6, "median_lifetime_ps": 9.5, "percent_of_heat_capacity_that_carries_half_the_heat": 0.28}, "frequency_below_which_heat_is_carried_cm-1": {"50%": 65, "90%": 164}, "percent_of_heat_by_frequency_cm-1": {"0 to 50": 39, "50 to 100": 33, "100 to 150": 16, "150 to 200": 5, "200 to 250": 2, "250 to 300": 2, "over 300": 3}, "percent_of_heat_by_branch": {"1": 19, "2": 12, "3": 8, "4": 15, "5": 7, "6": 6, "7 to 66": 34}, "modes_that_carry_the_most_heat": [{"branch": 4, "at": "q = (0, 0, 1/13)", "equivalent_wavevectors": 2, "frequency_cm-1": 42, "speed_km_per_s": 5.7, "lifetime_ps": 15, "percent_of_heat": 2.6}, {"branch": 4, "at": "q = (0, 1/5, 1/13)", "equivalent_wavevectors": 4, "frequency_cm-1": 46, "speed_km_per_s": 5.2, "lifetime_ps": 9.8, "percent_of_heat": 2.1}, {"branch": 4, "at": "q = (1/5, 0, 1/13)", "equivalent_wavevectors": 4, "frequency_cm-1": 46, "speed_km_per_s": 5.1, "lifetime_ps": 9.9, "percent_of_heat": 2.1}, {"branch": 1, "at": "q = (1/5, 1/5, 1/13)", "equivalent_wavevectors": 8, "frequency_cm-1": 25, "speed_km_per_s": 2.8, "lifetime_ps": 17, "percent_of_heat": 1.9}, {"branch": 1, "at": "q = (1/5, 1/5, 0)", "equivalent_wavevectors": 4, "frequency_cm-1": 14, "speed_km_per_s": 2.0, "lifetime_ps": 61, "percent_of_heat": 1.8}, {"branch": 4, "at": "q = (1/5, 1/5, 1/13)", "equivalent_wavevectors": 8, "frequency_cm-1": 50, "speed_km_per_s": 4.2, "lifetime_ps": 6.8, "percent_of_heat": 1.7}, {"branch": 1, "at": "q = (1/5, 0, 1/13)", "equivalent_wavevectors": 4, "frequency_cm-1": 25, "speed_km_per_s": 2.9, "lifetime_ps": 19, "percent_of_heat": 1.2}, {"branch": 1, "at": "q = (0, 1/5, 1/13)", "equivalent_wavevectors": 4, "frequency_cm-1": 27, "speed_km_per_s": 2.9, "lifetime_ps": 17, "percent_of_heat": 1.1}], "heat_capacity_weighted_anharmonic_linewidth_percent_of_frequency": 2.7, "cubic_forces_at_classical_thermal_displacements_percent_of_harmonic": 26, "four_phonon_percent_of_heat_carrying_phonons_scattering": 11, "tunnelling_percent_of_conductivity": 8}, "structure": {"cell": {"a": 11.987, "b": 12.188, "c": 3.6}, "sites": [["Sc", "4g", 0.1311, 0.1412, 0], ["Sc", "4h", 0.0993, 0.9108, 0.5], ["B", "2a", 0, 0, 0], ["Cl", "4g", 0.218, 0.805, 0], ["Cl", "4h", 0.0341, 0.2577, 0.5], ["Cl", "4h", 0.2422, 0.5569, 0.5]], "relaxed_in": "r²SCAN", "starting_structure": "a measured one from the Crystallography Open Database"}, "ground_state": {"method": "r²SCAN", "program": "dft", "energy_above_hull_meV_per_atom": 0, "magnetic_order": "none"}, "notes_on_the_results": {"notes": ["The conductivity would be 13% higher without four-phonon scattering, and 1% lower in the relaxation-time approximation.", "Our own correction for the longest sound waves, which phono3py's mesh samples poorly, gives 9% of the conductivity.", "The grains' walls are taken to scatter every phonon. The conductivity in grains includes 0.19 W/(m K) of tunnelling, which was calculated again with the walls' scattering added to the modes' widths. The values by axis within one grain include tunnelling.", "Tunnelling isn't calculated again for the mean values without four-phonon scattering and with one isotope of each element, but is held at 0.19 W/(m K).", "By the fitted force constants, the lowest optical mode at Γ is 15 cm⁻¹, with 79% of its kinetic energy on Cl (37% on Cl1 and 21% on Cl3) and 21% on Sc (14% on Sc1); and the lowest mode of the waves that double the cell, at q = (1/2, 1/2, 0), is 31 cm⁻¹, with 50% of its kinetic energy on Sc (26% on Sc2 and 24% on Sc1) and 47% on Cl (17% on Cl2 and 17% on Cl3). Under 40 cm⁻¹ the fit can be off by tens of cm⁻¹, and can hide a weak instability. A mode can be low because its atoms are heavy, so these shares needn't show which atom is held most loosely.", "In its harmonic spectrum, by frozen waves, a mode at Γ or on the zone's boundary is too soft, beside the calculation's noise, to be sure of its frequency or that it's real.", "The remaining notes are on the crystal's structure and ground state.", "The ground state's Fermi level lies about 0.2 eV above a gap of about 0.5 eV, with 2 electrons between them for every 22 atoms."]}, "run_times": {"this_property": ["Drawing of randomly displaced supercells: 1 s on 4 vCPUs (AMD EPYC).", "r²SCAN single point, 68 runs: from 21 s (66 atoms, 12 k-points) to 1.8 min (110 atoms, 18 k-points) on 16 vCPUs (AMD EPYC), summing to 54 min.", "phono3py and FourPhonon, phonon Boltzmann transport with three-phonon scattering and randomly sampled four-phonon processes, after a fit of force constants to given forces (22 atoms, 325 three-phonon q-points): 3.2 min on 16 vCPUs (AMD EPYC).", "Together these used 15 vCPU-hours."]}}